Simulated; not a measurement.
{"formula": "BaCoN", "space_group": "Pnma", "property": "electric field gradients and quadrupole couplings", "method": {"name": "r²SCAN", "program": "dft", "known_error": "In our tests on 74 crystals, none a known magnet or with a U, 83 quadrupole couplings lay typically 10% from the measured ones, but small ones can be far off, and in four salts with nearly degenerate d orbitals Fe's Mössbauer splittings were mostly 1.6 to 3 times too large."}, "notes": ["The gradients are for atoms at rest. Vzz is the tensor's principal value of largest size. A coupling is the size of eQVzz/h, for the isotope's tabulated quadrupole moment Q (Stone, IAEA, INDC(NDS)-0833, 2021). A site's number counts its element's sites in the structure's order.", "The gradients are those of the magnetic state, whose order, uneven filling of the orbitals or slight distortion can give a site a gradient or an asymmetry that the structure's symmetry forbids. Where it makes a site's atoms differ, the largest is given. An NQR line leaves out the hyperfine field of that order, which would split it.", "The remaining notes are on the crystal's structure and ground state.", "r²SCAN can choose the wrong magnetic order, or give one to a crystal that really has none."], "caution": "Some of these results are doubtful; see the notes after them.", "structure": {"cell": {"a": 9.59, "b": 23.654, "c": 5.475}, "sites": [["Ba", "4c", -0.0021, 0.25, 0.0018], ["Ba", "8d", 0.1594, 0.5492, 0.4946], ["Ba", "8d", 0.169, 0.1515, 0.4595], ["Co", "4a", 0, 0, 0], ["Co", "8d", 0.0079, 0.6033, 0.0395], ["Co", "8d", 0.1557, 0.6984, 0.4626], ["N", "4c", 0.2717, 0.25, 0.1694], ["N", "8d", 0.0693, 0.0576, 0.1834], ["N", "8d", 0.0834, 0.6493, 0.2559]], "relaxed_in": "r²SCAN", "starting_structure": "a calculated one from the Materials Project"}, "values": {"sites": {"Ba1": {"Vzz_1e21_V_per_m2": -6.69, "asymmetry": 0.59, "isotope": "137Ba", "quadrupole_coupling_size_MHz": 38.2, "highest_NQR_line_MHz": 20.2}, "Ba2": {"Vzz_1e21_V_per_m2": -8.33, "asymmetry": 0.45, "isotope": "137Ba", "quadrupole_coupling_size_MHz": 47.6, "highest_NQR_line_MHz": 24.6}, "Ba3": {"Vzz_1e21_V_per_m2": 11.9, "asymmetry": 0.9, "isotope": "137Ba", "quadrupole_coupling_size_MHz": 68.1, "highest_NQR_line_MHz": 38.3}, "Co1": {"Vzz_1e21_V_per_m2": -3.51, "asymmetry": 0.19, "Vzz_axis": "at 16° to its shortest bond (to N)", "isotope": "59Co", "quadrupole_coupling_size_MHz": 35.7, "highest_NQR_line_MHz": 7.62}, "Co2": {"Vzz_1e21_V_per_m2": -1.4, "asymmetry": 0.25, "Vzz_axis": "towards a neighbouring N", "isotope": "59Co", "quadrupole_coupling_size_MHz": 14.2, "highest_NQR_line_MHz": 3.02}, "Co3": {"Vzz_1e21_V_per_m2": -1.57, "asymmetry": 0.34, "Vzz_axis": "towards a neighbouring N", "isotope": "59Co", "quadrupole_coupling_size_MHz": 15.9, "highest_NQR_line_MHz": 3.37}, "N1": {"Vzz_1e21_V_per_m2": 1.82, "asymmetry": 0.13, "isotope": "14N", "quadrupole_coupling_size_MHz": 0.899, "highest_NQR_line_MHz": 0.704}, "N2": {"Vzz_1e21_V_per_m2": 1.58, "asymmetry": 0.16, "isotope": "14N", "quadrupole_coupling_size_MHz": 0.781, "highest_NQR_line_MHz": 0.617}, "N3": {"Vzz_1e21_V_per_m2": -3.43, "asymmetry": 0.15, "isotope": "14N", "quadrupole_coupling_size_MHz": 1.69, "highest_NQR_line_MHz": 1.33}}}, "ground_state": {"method": "r²SCAN", "program": "dft", "energy_above_hull_meV_per_atom": 0, "magnetic_order": "antiferromagnetic"}, "notes_on_the_results": {"notes": ["By Löwdin's projections, Co1's d orbitals hold 7.61 electrons, and dxy + dx²−y² − (dxz + dyz)/2 − dz² is +0.72, with z along the axis of Vzz; Co2's d orbitals hold 7.66 electrons, and dxy + dx²−y² − (dxz + dyz)/2 − dz² is +0.91, with z along the axis of Vzz; Co3's d orbitals hold 7.65 electrons, and dxy + dx²−y² − (dxz + dyz)/2 − dz² is +0.90, with z along the axis of Vzz. These counts move charge from anions to cations, so they compare only between sites with like neighbours, and to about 0.03 electron. A positive imbalance makes Vzz more positive, but uneven p orbitals, which aren't counted, often outweigh it.", "Where the asymmetry is near 1, Vzz's sign and axis say little.", "The remaining notes are on the crystal's structure and ground state.", "Calculated moments can open a gap as narrow as this crystal's in one that is really a metal, as r²SCAN's do in TaSe₂, though a real gap may also be wider."]}, "run_times": {"this_property": ["r²SCAN single point with electric field gradients (60 atoms, 30 k-points, spin-polarised): 6.7 min on 16 vCPUs (AMD EPYC).", "r²SCAN single point (60 atoms, 30 k-points, spin-polarised): 7.8 min on 16 vCPUs (AMD EPYC).", "Together these used 3.9 vCPU-hours."]}}